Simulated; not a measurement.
{"formula": "Mg14ZnGa", "space_group": "Amm2", "property": "orbital make-up of the electronic states", "method": {"name": "r²SCAN, with Löwdin's projections of the states", "program": "our DFT code", "known_error": "In our tests on 61 crystals, our DFT code and VASP agreed within 0.05 eV on a centre and 1 point on a share nine times in ten, but another choice of orbitals often changes a share by 10 to 60% of itself, and typically moves a centre by 0.1 eV, or by 0.3 for an early metal's d and 0.7 for a metal's p."}, "notes": ["Our DFT code projects the states on free atoms' orbitals, made orthogonal by Löwdin's method, and our own script averages over energy, so counts and shares are approximate.", "A shell's centre is the mean energy of the middle 80% of its filled states, over all its element's atoms, and its marks are the means around their 10% and 90% points. Its count includes its share of the bonds, so a formally empty shell has one too.", "In our tests against measurement (in arXiv:1505.05245 and arXiv:2007.11150), r²SCAN put the d states of Zn and Cd 1.6 to 3.2 eV too high.", "Energies are from the Fermi level, and states are counted down to −17 eV. A shell may have gaps between its marks, so its centre is a mean and needn't be a level. Weight in a distant band can pull a mark far out, and the centre too.", "Densities of states are of both spins, and are converged to about 5%, except beside narrow peaks and in dips. Those at the Fermi level are averaged over about 0.1 eV, so beside a steep edge they take in its tail."], "caution": "Some of these results are doubtful; see the notes after them.", "values": {"filled_shells": {"Zn 3d": {"electrons_per_atom": 10.0, "centre_eV": -7.46, "lower_mark_eV": -7.5, "upper_mark_eV": -7.4}, "Ga 4s": {"electrons_per_atom": 1.8, "centre_eV": -6.11, "lower_mark_eV": -8.1, "upper_mark_eV": -2.1}, "Ga 4p": {"electrons_per_atom": 3.6, "centre_eV": -2.72, "lower_mark_eV": -5.5, "upper_mark_eV": -0.7}}, "states_at_the_fermi_level_per_eV_per_atom": 0.35, "mean_states_per_eV_per_atom_in_ranges_from_the_fermi_level": {"−1.5 to 0 eV": 0.36, "−0.3 to 0 eV": 0.35, "0 to 0.3 eV": 0.36, "0 to 1.5 eV": 0.41}, "shares_at_the_fermi_level_percent": {"Ga 4p": 8, "Ga 4s": 1, "the rest": 90}, "states_at_the_fermi_level_per_eV_per_atom_of_its_element": {"Zn 3d": 0.005, "Ga 4s": 0.072, "Ga 4p": 0.47}}, "structure": {"cell": {"a": 10.015, "b": 6.351, "c": 10.766}, "sites": [["Mg", "2a", 0, 0, 0], ["Mg", "2a", 0, 0, 0.5001], ["Mg", "4c", 0.2517, 0, 0.1699], ["Mg", "4c", 0.2527, 0, 0.6694], ["Mg", "4d", 0, 0.2499, 0.7532], ["Mg", "4e", 0.5, 0.2499, 0.7443], ["Mg", "8f", 0.2656, 0.2487, 0.4234], ["Zn", "2b", 0.5, 0, 0.5045], ["Ga", "2b", 0.5, 0, 0.0031]], "relaxed_in": "r²SCAN", "starting_structure": "a calculated one from the Alexandria database"}, "ground_state": {"method": "r²SCAN", "program": "our DFT code", "energy_above_hull_meV_per_atom": 39, "magnetic_order": "none"}, "notes_on_the_results": {"notes": ["Within 1.5 eV of the Fermi level the density of states, per eV and atom and averaged over about 0.1 eV, is highest (0.47) at +0.90 eV. Within 1.5 eV of the Fermi level it is lowest (0.30) at −0.60 eV.", "The rest of the states lies in shells that aren't named, such as most elements' outer s, or in no orbital, as between the atoms. At the Fermi level it is so large that the named shells are a poor description. Most metals' empty p shells aren't projected on, so their neighbours' counts and shares take in part of that weight."]}, "run_times": {"this_property": ["Our DFT code, r²SCAN single point with density of states (16 atoms, 196 k-points, 1,008-point k-mesh for the density of states): 65 s on 16 vCPUs (AMD EPYC)."]}}